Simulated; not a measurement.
{"formula": "CaO2", "space_group": "I4/mmm", "property": "core-level shift in X-ray photoemission", "of": {"line": "O 1s", "reference": "IrO₂, in space group 136"}, "method": {"name": "r²SCAN without spin–orbit coupling, with a core electron taken out of one atom in a supercell of 48 atoms, and the valence electrons relaxed (ΔSCF). Our own script subtracts the reference crystal's result", "program": "VASP 6.6.1, with our DFT code and pydefect 0.10.1 for a charged supercell's images", "known_error": "In our tests on 16 lines of oxides with a gap, 11 shifts were 0.4 to 1.5 eV above the measured ones, by 1.1 on average, and the others, which were Ti's and those of the narrow-gap Bi₂O₂Se, were up to 0.8 below them."}, "notes": ["The hole leaves the supercell charged. The screening part includes a correction of +0.78 eV for its periodic images, with the electrons' permittivity of 3.1 to 3.3 that our DFT code gives in r²SCAN.", "Counted from the valence band's top, as the known error's measurements of such crystals are too, a shift tells as much of that top as of the atom's charge. Counted from the Fermi level, as most spectra are, the line would lie higher by up to that top's real distance from the conduction band. The top is r²SCAN's, whose error differs between kinds of state, so a small shift between two crystals with unlike tops may be the functional's.", "A positive shift is a higher binding energy than the reference's. The initial-state part is from the level's depth in the ground state, and the screening part is positive where the hole is screened less well than in the reference. Satellites, vibrations and surfaces are left out.", "The level's depth is from the crystal's own cell, and the screening part from two runs of the supercell with the same settings, with the hole and without. There the hole's atom is a species of its own, and the others may have softer PAW files.", "The reference was calculated at its measured structure.", "The remaining notes are on the crystal's structure and ground state.", "A real form can lie above another if it is made at high pressure or temperature. DFT can also misrank two forms, as r²SCAN puts rutile above anatase, and hcp Co above bcc.", "The gap in r²SCAN is typically 20 to 30% too narrow, by our tests."], "structure": {"cell": {"a": 3.268, "c": 6.735}, "sites": [["Ca", "2a", 0, 0, 0], ["O", "4e", 0, 0, 0.389]], "relaxed_in": "r²SCAN", "starting_structure": "a calculated one from the Materials Project"}, "values": {"binding_energy_from_the_valence_band_top_eV": 530.73, "binding_energy_shift_eV": 0.73, "initial_state_part_eV": -1.39, "screening_part_eV": 2.12, "counted_from": "the valence band's top", "reference_counted_from": "the Fermi level"}, "ground_state": {"method": "r²SCAN", "program": "our DFT code", "energy_above_hull_meV_per_atom": 80, "magnetic_order": "none"}, "notes_on_the_results": {"notes": ["The remaining notes are on the crystal's structure and ground state.", "The crystal lies 80 meV per atom above another structure of this formula, one from OQMD in space group C2/c."]}, "run_times": {"this_property": ["Our DFT code, r²SCAN DFPT permittivity and Born charges with their ground state (3 atoms, 245 k-points, further k-points of its own for the field's response): 6 s on 4 vCPUs (AMD EPYC).", "pydefect, image-charge correction: 1 s on 4 vCPUs (Intel Xeon).", "Its runs, timed or not, include those on its reference."]}}